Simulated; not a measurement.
{"formula": "LaTaO4", "space_group": "Cmc2_1", "property": "point defect", "of": {"defect": "O vacancy", "site": ["O", "4a", 0, 0.0865, 0.5801]}, "method": {"name": "HSE06 supercell at one k-point, with the atoms relaxed from where r²SCAN left them after a search in PBEsol, and corrected for its size", "program": "VASP 6.6.1, with our DFT code for the band gap and the permittivities, and pydefect 0.10.1 for the correction", "known_error": "Seven anion vacancies' levels were 0.5 eV from measured ones on average; those tests had no relaxation in the hybrid."}, "notes": ["An element's sites are numbered in the order in which the structure lists them.", "The remaining notes are on the crystal's structure and ground state.", "In a wide-gap oxide of Ti, V, Nb, Ta, Mo or W, the gap in r²SCAN is typically 0 to 15% below the measured edge of absorption, by our tests."], "caution": "Some of these results are doubtful; see the notes after them.", "values": {"host_band_gap_eV": 4.96, "stable_charges": [2, 1, 0], "further_charges_may_be_stable": true, "transition_levels": [{"charges": "+2/+1", "above_valence_band_eV": 4.09, "below_conduction_band_eV": 0.87}, {"charges": "+1/0", "above_valence_band_eV": 4.21, "below_conduction_band_eV": 0.75}], "capture_of_a_carrier": {"charge_before": 1, "captures": "hole", "zero_phonon_line_eV": 4.09, "relaxation_energy_eV": 1.24, "mean_phonon_energy_meV": 55, "huang_rhys_factor": 22.4, "classical_barrier_to_nonradiative_capture_eV": 1.64, "emission_peak_if_radiative_eV": 2.85, "emission_width_at_300_K_eV": 0.69}}, "structure": {"cell": {"a": 3.952, "b": 14.707, "c": 5.649}, "sites": [["La", "4a", 0, 0.1712, 0], ["Ta", "4a", 0, 0.4148, 0.0473], ["O", "4a", 0, 0.0865, 0.5801], ["O", "4a", 0, 0.301, 0.2536], ["O", "4a", 0, 0.3367, 0.7804], ["O", "4a", 0, 0.4692, 0.3901]], "relaxed_in": "r²SCAN", "starting_structure": "a measured one from the Crystallography Open Database"}, "ground_state": {"method": "r²SCAN", "program": "our DFT code", "energy_above_hull_meV_per_atom": 0, "magnetic_order": "none"}, "notes_on_the_results": {"notes": ["The perfect crystal gains by a distortion that a defect or a carrier set off in the larger supercell, so it is probably unstable at 0 K, and these numbers are for the undistorted form.", "Charges from +2 to 0 were calculated, in a supercell of 60 atoms whose images lie 9.5 Å apart. There, at one mean-value k-point, away from Γ, VASP relaxed 18 defect structures with PBEsol, and then, with r²SCAN, the best at each charge that the defect held. A relaxation stops, often at its first step in the second functional, once it is predicted to gain under 4 meV more in the first or 8 meV in the second, and that gain is counted. One that runs out of steps may have up to 50 meV left. The size correction (after Kumagai and Oba) uses a static permittivity of 27 to 67 by axis. Each of three sites of O had its own search through the charges. The numbers here are for the site O1, on which the defect costs least in r²SCAN, to within 0.1 eV, in mid-gap. Of the four sites that O has, only three were calculated.", "VASP then relaxed the perfect cell and three of the defect's structures in HSE06, on the same lattice. The perfect cell's atoms moved by up to 0.02 Å, which gained 0.05 eV, and the defect's structures were given the same moves beforehand. The valence-band top is the perfect cell's highest level, moved by r²SCAN's step from its k-point to the true top. The gap of 4.96 eV is HSE06's by our DFT code on r²SCAN's structure, plus the 0.05 eV by which relaxing widened it at the cell's k-point. These values leave out spin–orbit coupling, which narrows the ground state's gap by 0.05 eV.", "With r²SCAN, VASP also ran the states that are stable or nearly so in a larger supercell, of 120 atoms whose images lie 12.3 Å apart, but at a charge of +1, a distortion arises there by which the perfect crystal itself gains 0.06 eV. So they all keep the first cell's energies, of which that state's is less sure than usual.", "As the Fermi level rises through the gap, the defect's charge goes from +2 to +1, then 0. (+2/+1) lies 4.09 eV above the valence-band top and 0.87 eV below the conduction-band bottom. (+1/0) lies 4.21 eV above the valence-band top and 0.75 eV below the conduction-band bottom. No negative state was found to be stable in the gap.", "Counting from the valence-band top, the study from r²SCAN's energies, in HSE06's gap of 4.91 eV on r²SCAN's structure, has (+2/+1) at 4.00 eV; (+1/0) at 4.17 eV.", "At a charge of +2, its 2 nearest Ta (at first 1.99 Å away) move about 0.2 Å outwards. At a charge of +1, with one unpaired electron and 53% of the atoms' spin on two Ta, its 2 nearest Ta (at first 1.99 Å away) move about 0.1 Å outwards. At a charge of 0, its 2 nearest Ta (at first 1.99 Å away) move about 0.05 Å inwards.", "The defect's own relaxation in HSE06 gained 0.02 eV at +2, 0.04 eV at +1 and 0.02 eV at 0.", "At a charge of +1 the defect can capture a hole from the valence-band top, which frees 4.09 eV. The atoms then move, by 4.2 amu^½ Å in mass-weighted distance, and give 1.24 eV to phonons, so the emission peaks at 2.85 eV. Of that relaxation, 0.38 eV is the correction for the cell's size, mostly for the ions' polarisation beyond it. The motion and its forces are only those within the cell. By the forces that set off that motion, the phonons' mean energy is 55 meV, and so the Huang–Rhys factor is 22. That makes the band 0.62 eV wide at half its height in the cold, and 0.69 eV at 300 K. The two states' parabolas cross 1.6 eV up, which is the classical barrier to capture without light. Any error in HSE06's gap passes into these energies. Stiff modes rule the phonons' mean energy, so the Huang–Rhys factor is a lower bound. In our one test, HSE06 put the emission of C in GaN 0.6 eV too low.", "No run was made at a negative charge, since the search stops where PBEsol shows no level of the defect's own for more electrons, so such a state isn't ruled out.", "The levels on the other sites are only for information, and are from r²SCAN's energies, counted from HSE06's valence-band top. On O3 it costs 0.09 eV more in mid-gap, and has (+2/+1) at 4.06 eV; (+1/0) at 4.35 eV. On O4 it costs 0.12 eV more in mid-gap, and has (+2/+1) at 4.12 eV; (+1/0) at 4.23 eV.", "The charge +1 is stable by only 0.06 eV, which is within this method's error, so it may not be stable at all. In such a compound of Ta, HSE06's gap may be too wide as well as too narrow, and the levels' depths err with it.", "Another form of this crystal is 5 meV per atom lower, so this one may be unstable to a distortion that this supercell can't hold."]}, "run_times": {"this_property": ["Our DFT code, HSE06 single point with band energies (12 atoms, 36 k-points, bands at 6 k-points): 65 s on 16 vCPUs (AMD EPYC).", "Our DFT code, r²SCAN single point with band energies (12 atoms, 135 k-points, bands at 4 k-points): 10 s on 4 vCPUs (AMD EPYC).", "Our DFT code, r²SCAN DFPT Γ-point phonons, permittivity and Born charges with their ground state (12 atoms, 48 k-points, further k-points of its own for the field's response): 23 s on 16 vCPUs (AMD EPYC).", "pydefect, finite-size charge corrections, 28 runs: 2 to 3 s each on 4 vCPUs (AMD EPYC), summing to 68 s.", "Its runs, timed or not, include those on the perfect crystal, and the semilocal search for the defect's structures."]}}